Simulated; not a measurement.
{"formula": "C16H13CuIN2P", "space_group": "P-1", "property": "orbital make-up of the electronic states", "method": {"name": "r²SCAN+rVV10, with Löwdin's projections of the states", "program": "our DFT code", "known_error": "In our tests on 61 crystals, our DFT code and VASP agreed within 0.05 eV on a centre and 1 point on a share nine times in ten, but another choice of orbitals often changes a share by 10 to 60% of itself, and typically moves a centre by 0.1 eV, or by 0.3 for an early metal's d and 0.7 for a metal's p."}, "notes": ["Our DFT code projects the states on free atoms' orbitals, made orthogonal by Löwdin's method, and our own script averages over energy, so counts and shares are approximate.", "A shell's centre is the mean energy of the middle 80% of its filled states, over all its element's atoms, and its marks are the means around their 10% and 90% points. Its count includes its share of the bonds, so a formally empty shell has one too.", "Energies are from the valence-band top, and states are counted down to −12 eV. A shell may have gaps between its marks, so its centre is a mean and needn't be a level. Weight in a distant band can pull a mark far out, and the centre too.", "The shares of the highest filled and the lowest empty state are means over any states that are degenerate with them. Those within 0.3 eV can differ, since a flatter band nearby can outweigh that state.", "The rest of the states lies in shells that aren't named, such as most elements' outer s, or in no orbital, as between the atoms. Most metals' empty p shells aren't projected on, so their neighbours' counts and shares take in part of that weight.", "These states are calculated without spin–orbit coupling, which would split I 5p.", "The remaining notes are on the crystal's structure and ground state.", "r²SCAN binds monovalent Cu in halides too weakly against divalent Cu and the metal, by 0.3 to 0.5 eV for each Cu atom in our tests against measurement. So it makes the real CuCl, CuBr and CuI unstable, and halides with less Cu too stable.", "r²SCAN+rVV10 puts Cu's and Ag's filled d levels too high, so such a compound's gap is typically 0.6 to 1.1 eV too narrow, and can close."], "caution": "Some of these results are doubtful; see the notes after them.", "structure": {"cell": {"a": 9.046, "b": 9.352, "c": 9.573, "alpha": 89.87, "beta": 91.87, "gamma": 110.76}, "sites": [["N", "2i", 0.0348, 0.2584, 0.0133], ["N", "2i", 0.1797, 0.6018, 0.8289], ["H", "2i", 0.0926, 0.0517, 0.6818], ["H", "2i", 0.115, 0.8336, 0.3148], ["H", "2i", 0.1512, 0.5378, 0.6209], ["H", "2i", 0.2057, 0.1931, 0.1114], ["H", "2i", 0.2573, 0.0629, 0.9002], ["H", "2i", 0.2905, 0.9661, 0.5571], ["H", "2i", 0.3542, 0.5913, 0.3623], ["H", "2i", 0.3933, 0.8633, 0.7608], ["H", "2i", 0.3823, 0.968, 0.0943], ["H", "2i", 0.4137, 0.2385, 0.496], ["H", "2i", 0.4173, 0.5201, 0.6053], ["H", "2i", 0.3956, 0.4019, 0.1865], ["H", "2i", 0.4912, 0.3251, 0.967], ["Cu", "2i", 0.0479, 0.4103, 0.1678], ["C", "2i", 0.0409, 0.8285, 0.2225], ["C", "2i", 0.0758, 0.1076, 0.7756], ["C", "2i", 0.0582, 0.7532, 0.1019], ["C", "2i", 0.1411, 0.1883, 0.013], ["C", "2i", 0.1671, 0.1143, 0.8966], ["C", "2i", 0.2334, 0.5648, 0.7104], ["C", "2i", 0.2766, 0.6384, 0.9437], ["C", "2i", 0.3551, 0.7676, 0.2183], ["C", "2i", 0.3898, 0.041, 0.6197], ["C", "2i", 0.3833, 0.5582, 0.7018], ["C", "2i", 0.4122, 0.7104, 0.3346], ["C", "2i", 0.4323, 0.6428, 0.9401], ["C", "2i", 0.4264, 0.9221, 0.1841], ["C", "2i", 0.4473, 0.9829, 0.7347], ["C", "2i", 0.4597, 0.1941, 0.5853], ["C", "2i", 0.4853, 0.5998, 0.8182], ["P", "2i", 0.1889, 0.6416, 0.1133], ["I", "2i", 0.1038, 0.2881, 0.3963]], "relaxed_in": "r²SCAN+rVV10", "starting_structure": "a measured one from the Crystallography Open Database"}, "values": {"filled_shells": {"N 2p": {"electrons_per_atom": 3.4, "centre_eV": -5.37, "lower_mark_eV": -9.6, "upper_mark_eV": -2.1}, "H 1s": {"electrons_per_atom": 0.7, "centre_eV": -6.63, "lower_mark_eV": -10.2, "upper_mark_eV": -4.0}, "Cu 3d": {"electrons_per_atom": 9.7, "centre_eV": -1.28, "lower_mark_eV": -3.3, "upper_mark_eV": -0.1}, "C 2p": {"electrons_per_atom": 2.8, "centre_eV": -5.6, "lower_mark_eV": -9.9, "upper_mark_eV": -2.2}, "P 3p": {"electrons_per_atom": 2.8, "centre_eV": -4.86, "lower_mark_eV": -8.7, "upper_mark_eV": -1.2}, "I 5p": {"electrons_per_atom": 5.6, "centre_eV": -1.16, "lower_mark_eV": -2.4, "upper_mark_eV": -0.2}}, "shares_within_0.3_eV_of_the_valence_band_top_percent": {"Cu 3d": 51, "I 5p": 20, "N 2p": 9, "C 2p": 7, "P 3p": 6, "H 1s": 1, "the rest": 7}, "shares_within_0.3_eV_of_the_conduction_band_bottom_percent": {"C 2p": 65, "N 2p": 21, "P 3p": 3, "Cu 3d": 2, "the rest": 8}, "shares_of_the_highest_filled_state_percent": {"Cu 3d": 58, "N 2p": 15, "I 5p": 13, "C 2p": 5, "H 1s": 1, "the rest": 8}, "shares_of_the_lowest_empty_state_percent": {"C 2p": 65, "N 2p": 20, "Cu 3d": 3, "P 3p": 3, "I 5p": 1, "the rest": 9}}, "ground_state": {"method": "r²SCAN+rVV10", "program": "our DFT code", "energy_above_hull_meV_per_atom": 213, "magnetic_order": "none"}, "notes_on_the_results": {"notes": ["What a shell has below the lowest energy that is counted, as in the 2s bands of N, O and F, is left out, so its count can be short. That limit may run through a band here, so the marks and centres of H 1s may depend on it."]}, "run_times": {"this_property": ["Our DFT code, r²SCAN+rVV10 single point with density of states (68 atoms, 3×3×3 k-mesh, 294-point k-mesh for the density of states): 4.7 min on 16 vCPUs (Intel Xeon)."]}}